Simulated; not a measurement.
{"material": "amorphous Sb₅₄Te₄₆", "family": "selector and phase-change alloys", "design": {"base": "Te", "second": "Sb", "second_percent": 54, "third": null, "third_percent": 0, "fourth": null, "fourth_percent": 0}, "nominal_atomic_percent": {"Sb": 54.0, "Te": 46.0}, "method": "One cell of this glass, which learned potentials quenched from the melt and DFT then relaxed. One cell's values scatter about the glass's. The melts were cooled under a load, which was chosen to bring six trial glasses near their measured densities. So fast a quench leaves more disorder than a real glass has, and the composition may really crystallise or unmix. VASP then calculated the cells in r²SCAN+rVV10 at one k-point, without spin. A cell counts as relaxed if no force is over 0.15 eV/Å. A learned potential proposes how the ions follow a strain or a field, and directions in which it slides are pinned. That can leave one cell's modulus a fifth too high. The moduli are Voigt's averages, an upper bound. Neighbours are counted within 0.4 Å of the sum of their covalent radii but not across four-membered rings, and their means are over the atoms. The mean bond length averages each kind of bond's median. The formation energy is from the elements' crystals and molecules, whose runs had their own cutoff and k-meshes, with no correction. The electrons' responses are plain r²SCAN's. The spectrum is of independent electrons on a finer mesh, with the empty bands raised by HSE06's shift. Tauc's line is fitted where α is 100,000 to 400,000 per cm. The index is at 1550 nm, from that spectrum alone. The index leaves out the defects' absorption, below the Tauc gap or under 0.25 eV in r²SCAN. A nearly gapless cell's index can be a fifth from the others'.", "check_against_measurements": {"summary": "Against measurements on chalcogenide films and glasses, this method's mean error, and its root-mean-square error in a change, were: density 3% low and 4% (32 cases, and 1 with no value); Young's modulus 14% low and 20% (32 cases); index 7% high and 11% (18 cases); dielectric constant κ 4% high and 24% (8 cases, and 2 with no value); Tauc gap 22% low and 29% (27 cases). Over amorphous materials of all sorts, they were 1% high and 2% for 50 bond lengths, and 1% high and 13% for 53 coordination numbers. Between like materials the Tauc gap did no better than predicting no change. There were too few cases to judge dielectric constant κ. No formation energy or thermal conductivity was compared.", "properties": {"density": {"bar": "met", "least_change_taken_as_resolved": "10%"}, "Young's modulus": {"bar": "missed, with an error in a change of 20%, against a bar of 13% and 44% for predicting no change", "least_change_taken_as_resolved": "22%"}, "refractive index": {"bar": "missed, with an error in a change of 11%, against a bar of 3.5% and 22% for predicting no change", "least_change_taken_as_resolved": "13%"}, "mean bond length": {"bar": "missed, with an error in a change of 2.7% among films, against a bar of 2% and 22% for predicting no change", "least_change_taken_as_resolved": "4%"}, "mean coordination number": {"bar": "missed, with an error in a change of 13% (15% among films), against a bar of 10% and 69% for predicting no change", "least_change_taken_as_resolved": "17%"}}, "failed": {"Tauc gap, between like materials": "an error in a change of 29%, against a bar of 9% and 24% for predicting no change"}}, "atoms_in_the_cell": {"Sb": 54, "Te": 46}, "density_g_per_cm3": 5.986, "youngs_modulus_gpa": 21.01, "mean_coordination": 2.72, "mean_bond_length_angstrom": 2.911, "formation_energy_ev_per_atom": 0.034, "bulk_modulus_gpa": 18.369, "shear_modulus_gpa": 8.023, "failures": [], "structure_from_the_learned_potential": {"cubic_cell_side_angstrom": 14.857, "positions_angstrom": {"Sb": [[10.637, 9.088, 11.14], [4.699, 0.97, 11.702], [4.851, 6.169, 0.461], [9.758, 11.907, 14.06], [5.554, 5.777, 3.935], [10.24, 11.739, 3.218], [14.15, 12.453, 13.129], [0.562, 8.472, 11.52], [14.418, 2.37, 9.103], [14.03, 0.645, 4.396], [3.009, 12.283, 5.705], [7.641, 8.819, 14.419], [6.493, 13.923, 13.075], [5.05, 12.801, 7.739], [8.037, 7.56, 8.255], [6.159, 13.109, 3.478], [0.132, 5.702, 8.327], [2.306, 4.062, 6.516], [0.327, 13.223, 8.085], [4.886, 9.063, 0.316], [0.863, 9.026, 0.717], [2.138, 3.537, 2.368], [8.702, 14.178, 6.816], [6.264, 7.903, 10.952], [11.259, 0.743, 9.127], [8.367, 0.98, 0.283], [13.126, 7.549, 9.953], [3.54, 1.137, 0.389], [5.706, 3.703, 12.348], [1.684, 0.5, 12.961], [13.765, 5.616, 12.219], [4.211, 6.427, 6.482], [14.477, 0.998, 0.198], [9.917, 14.592, 11.464], [0.399, 10.777, 4.287], [11.432, 10.233, 1.086], [7.633, 10.277, 11.881], [6.758, 1.277, 9.656], [12.39, 3.499, 10.869], [10.248, 0.083, 4.465], [14.378, 7.133, 5.913], [9.178, 2.405, 7.861], [9.648, 7.663, 1.657], [6.01, 8.856, 6.671], [10.051, 3.331, 14.515], [9.394, 7.323, 5.645], [3.603, 2.602, 8.704], [1.518, 11.714, 1.736], [9.572, 3.894, 3.593], [3.94, 14.765, 4.609], [3.88, 8.657, 12.539], [10.012, 4.681, 9.498], [1.775, 9.758, 7.953], [13.369, 5.07, 1.516]], "Te": [[1.165, 11.031, 10.507], [7.652, 4.748, 5.701], [7.489, 11.805, 5.831], [5.722, 0.807, 6.705], [7.901, 11.365, 1.497], [1.044, 0.711, 6.51], [10.784, 14.231, 0.449], [2.21, 8.112, 5.299], [12.175, 1.518, 12.884], [11.234, 2.483, 5.831], [0.476, 3.704, 14.535], [5.093, 11.562, 12.067], [7.717, 13.436, 9.937], [2.125, 12.62, 13.565], [11.581, 5.765, 7.399], [4.209, 3.183, 4.438], [3.382, 5.714, 12.921], [13.722, 12.708, 1.101], [8.168, 4.979, 1.232], [13.732, 8.8, 2.763], [4.819, 10.051, 8.884], [11.48, 11.767, 11.401], [2.371, 7.235, 9.229], [7.91, 1.104, 3.155], [11.292, 13.248, 7.627], [10.992, 9.879, 5.217], [13.264, 12.71, 4.697], [14.804, 4.076, 4.09], [5.645, 4.454, 9.372], [11.854, 2.674, 1.824], [14.164, 14.653, 10.393], [7.56, 8.345, 3.569], [4.931, 13.578, 0.66], [13.689, 9.659, 13.611], [9.549, 9.881, 8.682], [5.748, 2.918, 0.486], [8.514, 2.411, 11.743], [1.638, 3.43, 10.71], [7.696, 6.349, 12.836], [2.706, 6.389, 2.255], [4.383, 10.793, 3.741], [11.74, 6.268, 14.046], [13.775, 9.448, 7.484], [2.815, 13.866, 9.332], [1.383, 0.402, 2.569], [11.366, 6.2, 3.61]]}}, "structure_relaxed_by_dft": {"cubic_cell_side_angstrom": 15.114, "positions_angstrom": {"Sb": [[10.496, 9.432, 11.338], [4.683, 0.879, 11.818], [5.022, 6.213, 0.212], [10.027, 12.351, 14.494], [5.683, 5.884, 3.987], [10.717, 12.133, 3.188], [14.392, 12.717, 13.214], [0.757, 8.493, 11.62], [14.574, 2.441, 9.243], [14.045, 0.643, 4.514], [3.069, 12.502, 5.667], [8.271, 8.632, 14.69], [6.563, 14.075, 13.12], [5.1, 12.959, 7.749], [7.978, 7.614, 8.588], [6.295, 13.15, 3.365], [15.026, 5.93, 8.455], [2.379, 4.238, 6.554], [0.338, 13.589, 8.185], [5.529, 9.11, 0.44], [1.077, 9.22, 0.549], [2.146, 3.789, 2.4], [8.699, 14.439, 6.932], [6.291, 8.248, 11.351], [11.479, 0.679, 9.208], [8.423, 1.102, 0.404], [13.434, 7.644, 10.194], [3.803, 0.845, 0.934], [5.616, 3.67, 12.517], [2.017, 0.745, 13.69], [13.973, 5.725, 12.369], [4.222, 6.632, 6.473], [14.741, 1.144, 0.317], [10.143, 14.817, 11.609], [0.45, 10.971, 4.185], [11.962, 10.78, 0.956], [7.968, 10.397, 12.406], [6.858, 1.275, 9.889], [12.636, 3.449, 11.173], [10.199, 0.149, 4.57], [14.549, 7.489, 6.016], [9.35, 2.341, 8.056], [10.103, 8.207, 2.539], [6.057, 8.933, 6.892], [10.028, 3.505, 14.896], [9.396, 7.031, 6.161], [3.518, 2.583, 8.741], [1.627, 11.915, 1.665], [9.688, 3.995, 3.62], [4.162, 14.912, 4.451], [4.195, 9.441, 13.076], [10.232, 4.5, 9.826], [1.792, 9.892, 8.01], [13.503, 5.252, 1.503]], "Te": [[1.301, 11.095, 10.632], [7.688, 4.695, 5.798], [7.607, 12.022, 5.882], [5.668, 0.683, 6.702], [8.417, 11.281, 1.582], [0.923, 0.752, 6.541], [10.906, 14.705, 0.733], [2.173, 8.244, 5.263], [12.197, 1.512, 13.184], [11.313, 2.476, 5.938], [0.341, 3.833, 14.871], [5.009, 11.991, 11.924], [7.797, 13.636, 10.188], [2.074, 13.044, 13.598], [11.716, 5.679, 7.69], [4.15, 3.296, 4.578], [3.495, 5.597, 13.008], [14.037, 12.862, 0.982], [8.423, 5.304, 1.378], [14.277, 8.873, 2.616], [4.778, 10.216, 9.013], [11.682, 11.98, 11.482], [2.338, 7.328, 9.262], [7.899, 1.285, 3.233], [11.282, 13.43, 7.723], [11.146, 9.777, 4.728], [13.534, 12.89, 4.875], [15.067, 4.268, 4.114], [5.61, 4.321, 9.528], [11.998, 2.826, 1.828], [14.504, 14.985, 10.508], [7.582, 8.358, 4.046], [5.077, 13.478, 0.503], [14.178, 9.893, 13.679], [9.604, 9.919, 8.72], [5.654, 2.911, 0.468], [8.671, 2.301, 11.903], [1.63, 3.46, 10.774], [7.763, 6.395, 12.938], [2.953, 6.578, 2.131], [4.402, 10.954, 3.696], [12.02, 6.462, 14.26], [14.021, 9.772, 7.599], [2.851, 13.921, 9.445], [1.137, 0.556, 2.724], [11.625, 6.18, 3.894]]}}, "run_times": ["melt and quench on a learned NEP in LAMMPS, and an anneal on PET-MAD-S 1.6, 6 runs (100 atoms): 1,356 to 1,401 s each on 4 vCPUs (AMD EPYC).", "r²SCAN+rVV10 relaxation in VASP, 6 runs (100 atoms): 674 to 987 s each on 16 vCPUs (AMD EPYC).", "a step, with no result, 4 runs: 146 to 13,767 s each on 16 vCPUs (AMD EPYC).", "r²SCAN+rVV10 elastic constants in VASP, 5 runs (100 atoms): 805 to 1,894 s each on 16 vCPUs (AMD EPYC, Intel Xeon).", "HSE06 levels in VASP, 4 runs (100 atoms): 196 to 232 s each on 16 vCPUs (AMD EPYC, Intel Xeon).", "r²SCAN optical spectrum in VASP, 4 runs (100 atoms): 551 to 899 s each on 16 vCPUs (AMD EPYC, Intel Xeon).", "r²SCAN+rVV10 elastic constants in VASP, with no result: 1,271 s on 16 vCPUs (AMD EPYC)."]}